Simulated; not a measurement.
{"material": "amorphous SiO₂/largely crystalline HfO₂ with an oxide layer of 75% Sr and 25% Pr", "family": "dipole layers between amorphous silica and largely crystalline hafnia", "design": {"dopant": "Sr", "codopant": "Pr", "share": 25}, "added_cations_1e14_per_cm2": {"Pr": 1.81, "Sr": 5.44}, "method": "Learned potentials made this structure. NEP89 quenched the two films, and PET-MAD relaxed them, and then, with every mass set to 25 u, melted the middle of the stack at 5000 K, held it at 3200 K for 4.5 ps, cooled it to 1400 K in 9 ps and then to 100 K, and relaxed it. r²SCAN in our DFT code at 500 eV (PAW, Γ point, dipole correction) then relaxed it for up to 12 steps, towards 0.12 eV/Å. Atoms tagged 0 stayed where the potentials put them, and those tagged 2 moved as one body. The undoped stacks' and crystalline oxides' values were calculated beforehand in our DFT code, with the same PAW files. A threshold shift is the vacuum step of a blank, which is the same stack with a layer of HfO₂, less this stack's. The learned potential is poor for open 4f shells, so it melted La in place of Pr, and only the DFT relaxation tells the two apart. There Pr is trivalent, with its 4f electrons held in the core, so their levels are left out of the gap.", "check_against_measurements": "This method missed its check: for six elements, differences between mean shifts were 0.32 V off, where 0.25 was allowed and predicting no change gives 0.44. That supports a large change's direction, and not its size. The other quantities are unchecked. No measured shift was compared for Pr. Measured with Sr alone, in other stacks: the most negative of five caps of unknown dose (Kirsch et al., Applied Physics Letters, 2008), whose shifts were 0.25 to 0.6 V in size (Sivasubramani et al., VLSI Symposium 2007).", "limits": "There is no silicon channel, gate metal or fixed charge, and the layer was put at the interface by hand. The potentials have no explicit long-range electrostatics. PET-MAD's energies favour large dipoles more than r²SCAN's do, so it probably exaggerates differences between layers. The slab's free faces can set its gap. The melt's height is fixed by an assumed volume for each oxide, which the added thickness mostly repeats.", "note": "This is one small glass. Its step scatters from glass to glass by 0.6 to 1.2 V, depending on the layer, so only the mean of many is a prediction. A state's shares are as our DFT code divides it among the atoms, and another division would give other shares.", "caution": "Some of these results are doubtful; see the notes after them.", "zero_of_the_shifts": "The blank only adds HfO₂ to HfO₂, which should shift nothing, yet its vacuum step lies 0.26 ± 0.05 V from that of the stack with no layer, for an unknown cause. So the zero of these shifts is unsure by about that much, and those from the blank were mostly more negative than the measured ones.", "threshold_shift_of_all_cells_V": {"mean": -0.888, "standard_error": 0.077, "cells": 127, "mean_from_the_stack_with_no_layer": -0.621}, "r2SCAN": {"vacuum_step_hafnia_less_silica_eV": -1.305, "slab_gap_eV": 3.704, "highest_filled_state_shares": {"O": 0.94, "Si": 0.0, "Hf": 0.01, "Sr": 0.03, "Pr": 0.02}, "lowest_empty_state_shares": {"O": 0.41, "Si": 0.0, "Hf": 0.59, "Sr": 0.0, "Pr": 0.0}, "threshold_shift_V": -0.22, "largest_force_left_eV_per_angstrom": 0.387, "dopants": {"Pr": {"effective_coordination_number": 5.64, "oxygen_bond_angstrom": 2.399, "share_of_its_oxygens_on_Si": 0.83, "share_of_its_oxygens_on_Hf": 0.08}, "Sr": {"effective_coordination_number": 5.41, "oxygen_bond_angstrom": 2.546, "share_of_its_oxygens_on_Si": 0.55, "share_of_its_oxygens_on_Hf": 0.58}}, "Si_O_Si_bridges": 41, "oxygens_on_one_Si": 14, "O_O_bonds": 0}, "structure_from_the_learned_potentials": {"cell_angstrom": [10.5, 10.5, 29.0], "elements": "O Si Si O O O Si O O O O Si O Si Si O Si Si O O O Si Si O O O O O O O O O Si O O O Si Si O O O Si O O O O Si O Si O Si O O O O Si O O Si Si O O Si Si O O Si O Si O O O Hf O O Hf O O Hf O O O Hf Hf Hf O O Hf O O Hf O O Hf O O O Hf O O O O O O Hf Hf O O O O O O O O O O O Hf Hf O O O O O O Hf Hf O O Hf O O Hf Hf Hf O O O O Hf O Hf Hf Hf O Sr Sr Sr O O Sr Sr Pr O Sr Pr O O O O O", "tags": "11011110011110101111101110110111100101000000001100000110011111001001000012212211222112212211122211111112211121121222122111212212221122222111122111111111111111111", "positions_angstrom": [[1.714, 2.802, 9.49], [1.978, 9.297, 9.196], [0.545, 3.571, 8.731], [9.809, 0.055, 13.436], [10.22, 4.27, 9.916], [7.93, 1.627, 14.8], [4.811, 6.051, 15.453], [4.433, 6.752, 5.145], [5.133, 9.379, 5.64], [7.805, 9.165, 9.769], [4.896, 5.596, 9.375], [9.668, 5.586, 10.641], [5.564, 10.188, 10.553], [8.955, 9.348, 6.781], [3.507, 4.989, 12.648], [5.259, 4.156, 5.2], [1.964, 6.868, 10.734], [6.795, 9.196, 11.03], [7.532, 10.035, 12.278], [3.962, 1.433, 9.666], [6.833, 3.738, 13.42], [8.358, 6.497, 8.035], [2.569, 2.338, 13.23], [0.536, 6.284, 11.212], [2.395, 1.642, 11.771], [4.256, 7.725, 7.582], [8.931, 6.532, 9.551], [3.659, 6.954, 16.17], [6.817, 6.023, 7.958], [4.517, 4.2, 11.731], [6.314, 7.832, 11.646], [4.276, 5.558, 13.969], [4.709, 0.031, 9.212], [9.848, 2.943, 7.757], [9.446, 10.3, 7.995], [2.261, 4.018, 13.122], [4.066, 5.213, 5.579], [2.39, 1.532, 10.157], [5.896, 3.523, 7.611], [5.955, 1.586, 5.685], [10.474, 4.151, 5.468], [6.244, 3.152, 6.065], [1.408, 8.662, 7.818], [2.59, 8.597, 5.577], [10.284, 9.016, 5.856], [8.441, 7.936, 7.355], [8.091, 2.839, 13.693], [9.614, 0.205, 10.716], [6.064, 0.06, 6.299], [7.864, 3.404, 5.878], [1.165, 8.214, 6.285], [2.559, 4.74, 5.131], [1.379, 4.453, 7.634], [7.581, 1.289, 9.426], [1.537, 0.309, 9.534], [1.242, 4.994, 6.082], [0.971, 6.608, 6.114], [2.523, 6.434, 9.274], [8.913, 0.443, 12.14], [8.596, 0.098, 9.385], [3.582, 9.41, 9.133], [6.911, 4.249, 9.981], [9.262, 3.897, 6.543], [3.867, 6.323, 8.372], [2.914, 6.37, 11.956], [5.434, 0.229, 7.799], [4.122, 8.143, 5.984], [1.678, 8.445, 10.547], [6.134, 4.733, 8.672], [9.126, 5.378, 7.185], [7.634, 10.082, 6.142], [3.843, 5.244, 7.178], [3.64, 0.47, 18.482], [5.581, 7.63, 22.052], [5.58, 10.353, 21.859], [10.058, 1.39, 14.87], [9.08, 7.63, 22.051], [7.332, 5.144, 23.814], [8.961, 8.039, 19.738], [7.353, 1.604, 20.245], [9.083, 10.353, 21.86], [0.33, 2.703, 23.864], [9.081, 3.851, 23.441], [9.03, 3.261, 19.591], [7.525, 0.348, 18.437], [3.83, 5.144, 23.814], [9.079, 2.379, 22.051], [3.734, 5.892, 18.154], [3.83, 7.952, 23.866], [7.33, 2.702, 23.869], [0.283, 0.716, 18.421], [9.424, 9.804, 18.838], [8.841, 5.391, 11.992], [9.082, 9.1, 23.442], [0.331, 7.952, 23.865], [0.332, 10.394, 23.816], [2.015, 7.127, 18.245], [2.14, 3.277, 19.778], [9.004, 1.77, 18.177], [6.308, 6.623, 15.283], [7.15, 4.031, 19.405], [7.365, 6.844, 20.278], [0.344, 7.499, 20.319], [0.33, 5.144, 23.814], [2.081, 3.85, 23.44], [0.295, 5.51, 17.937], [4.146, 4.17, 19.44], [9.957, 7.506, 14.746], [7.33, 10.393, 23.816], [4.089, 9.303, 19.544], [5.56, 1.488, 18.281], [9.082, 5.104, 21.856], [3.752, 1.737, 20.254], [2.082, 10.353, 21.859], [5.581, 5.104, 21.858], [5.581, 2.379, 22.053], [7.092, 9.232, 19.524], [5.581, 3.85, 23.441], [7.33, 6.515, 22.34], [2.158, 4.539, 18.145], [0.335, 4.321, 19.79], [9.273, 4.257, 17.837], [2.081, 2.378, 22.051], [3.676, 0.035, 16.61], [3.831, 2.703, 23.867], [3.83, 1.264, 22.342], [5.63, 2.844, 19.876], [7.331, 7.952, 23.868], [2.08, 5.104, 21.857], [2.081, 9.1, 23.442], [1.369, 1.937, 14.254], [5.492, 6.887, 18.276], [0.33, 6.514, 22.34], [5.582, 9.1, 23.442], [0.329, 1.264, 22.341], [2.08, 7.63, 22.049], [3.831, 10.394, 23.817], [7.172, 10.172, 16.663], [0.37, 1.787, 20.168], [2.188, 8.243, 19.903], [3.729, 6.838, 20.213], [7.33, 1.264, 22.342], [3.83, 6.515, 22.34], [5.621, 7.955, 19.883], [3.938, 2.125, 14.002], [1.933, 8.729, 16.262], [7.293, 5.533, 17.446], [6.122, 2.248, 11.07], [1.76, 9.824, 18.69], [0.801, 5.167, 16.058], [2.559, 3.376, 16.069], [5.586, 1.243, 15.611], [0.039, 5.657, 13.934], [2.11, 1.939, 18.193], [7.883, 8.585, 14.902], [6.476, 5.588, 11.936], [4.73, 4.768, 16.547], [0.261, 0.409, 16.396], [9.522, 3.403, 14.254], [9.309, 6.977, 18.124], [8.417, 2.004, 12.278]]}, "structure_after_r2SCAN": {"cell_angstrom": [10.5, 10.5, 29.0], "elements": "O Si Si O O O Si O O O O Si O Si Si O Si Si O O O Si Si O O O O O O O O O Si O O O Si Si O O O Si O O O O Si O Si O Si O O O O Si O O Si Si O O Si Si O O Si O Si O O O Hf O O Hf O O Hf O O O Hf Hf Hf O O Hf O O Hf O O Hf O O O Hf O O O O O O Hf Hf O O O O O O O O O O O Hf Hf O O O O O O Hf Hf O O Hf O O Hf Hf Hf O O O O Hf O Hf Hf Hf O Sr Sr Sr O O Sr Sr Pr O Sr Pr O O O O O", "tags": "11011110011110101111101110110111100101000000001100000110011111001001000012212211222112212211122211111112211121121222122111212212221122222111122111111111111111111", "positions_angstrom": [[1.737, 2.804, 9.448], [1.983, 9.279, 9.177], [0.545, 3.571, 8.731], [9.76, 0.102, 13.48], [10.197, 4.233, 9.923], [7.941, 1.777, 14.736], [5.258, 5.772, 14.981], [4.433, 6.752, 5.145], [5.133, 9.379, 5.64], [7.931, 9.222, 9.862], [4.919, 5.647, 9.373], [9.66, 5.575, 10.616], [5.582, 10.115, 10.533], [8.955, 9.348, 6.781], [3.608, 4.867, 12.32], [5.259, 4.156, 5.2], [1.956, 6.862, 10.67], [6.908, 9.328, 11.102], [7.496, 10.467, 12.207], [3.949, 1.379, 9.696], [6.752, 3.626, 13.164], [8.358, 6.497, 8.035], [2.395, 2.235, 13.062], [0.565, 6.226, 11.154], [2.126, 1.489, 11.663], [4.256, 7.725, 7.582], [8.943, 6.547, 9.546], [4.248, 6.732, 15.795], [6.817, 6.023, 7.958], [4.579, 4.093, 11.379], [6.675, 8.005, 11.946], [4.503, 5.418, 13.563], [4.713, -0.005, 9.214], [9.848, 2.943, 7.757], [9.446, 10.3, 7.995], [2.358, 3.934, 12.826], [4.066, 5.213, 5.579], [2.347, 1.485, 10.071], [5.896, 3.523, 7.611], [5.955, 1.586, 5.685], [10.474, 4.151, 5.468], [6.244, 3.152, 6.065], [1.408, 8.662, 7.818], [2.59, 8.597, 5.577], [10.284, 9.016, 5.856], [8.441, 7.936, 7.355], [8.121, 3.005, 13.671], [9.69, 0.354, 10.713], [6.064, 0.06, 6.299], [7.864, 3.404, 5.878], [1.165, 8.214, 6.285], [2.559, 4.74, 5.131], [1.379, 4.453, 7.634], [7.616, 1.315, 9.372], [1.522, 0.299, 9.371], [1.242, 4.994, 6.082], [0.971, 6.608, 6.114], [2.49, 6.439, 9.205], [9.03, 0.673, 12.147], [8.665, 0.157, 9.396], [3.588, 9.368, 9.17], [6.977, 4.294, 9.953], [9.262, 3.897, 6.543], [3.867, 6.323, 8.372], [2.972, 6.312, 11.809], [5.434, 0.229, 7.799], [4.122, 8.143, 5.984], [1.66, 8.441, 10.539], [6.134, 4.733, 8.672], [9.126, 5.378, 7.185], [7.634, 10.082, 6.142], [3.843, 5.244, 7.178], [4.158, 0.021, 17.918], [6.142, 7.172, 21.468], [6.14, 9.896, 21.274], [10.018, 1.373, 15.059], [9.641, 7.172, 21.466], [7.893, 4.686, 23.229], [9.491, 7.668, 19.162], [7.977, 1.164, 19.622], [9.644, 9.895, 21.275], [0.89, 2.245, 23.279], [9.641, 3.393, 22.856], [9.606, 2.833, 19.041], [8.053, -0.042, 17.765], [4.39, 4.686, 23.23], [9.639, 1.921, 21.466], [4.288, 5.56, 17.63], [4.39, 7.494, 23.281], [7.891, 2.244, 23.285], [0.855, 0.288, 17.862], [9.941, 9.458, 18.305], [8.868, 5.426, 11.995], [9.642, 8.642, 22.858], [0.892, 7.494, 23.281], [0.892, 9.937, 23.232], [2.569, 6.806, 17.712], [2.723, 2.871, 19.291], [9.57, 1.406, 17.352], [6.749, 6.245, 14.583], [7.708, 3.57, 18.786], [7.938, 6.472, 19.736], [0.885, 6.934, 19.682], [0.89, 4.687, 23.23], [2.642, 3.392, 22.856], [0.857, 5.25, 17.63], [4.724, 3.695, 18.89], [10.662, 7.383, 14.336], [7.891, 9.935, 23.232], [4.629, 8.846, 18.961], [6.093, 0.986, 17.708], [9.643, 4.646, 21.272], [4.316, 1.273, 19.7], [2.642, 9.895, 21.275], [6.142, 4.646, 21.273], [6.142, 1.921, 21.469], [7.6, 8.799, 18.771], [6.142, 3.393, 22.856], [7.891, 6.057, 21.756], [2.702, 4.245, 17.786], [0.886, 3.878, 19.374], [9.92, 3.891, 17.382], [2.642, 1.921, 21.467], [4.116, -0.46, 16.076], [4.391, 2.245, 23.282], [4.391, 0.806, 21.758], [6.198, 2.377, 19.272], [7.892, 7.494, 23.283], [2.64, 4.646, 21.273], [2.642, 8.642, 22.857], [1.136, 2.186, 14.102], [6.134, 6.391, 17.746], [0.89, 6.056, 21.755], [6.142, 8.643, 22.858], [0.89, 0.806, 21.756], [2.641, 7.173, 21.465], [4.391, 9.936, 23.233], [7.835, 9.867, 15.943], [0.822, 1.346, 19.593], [2.754, 7.845, 19.367], [4.299, 6.417, 19.648], [7.89, 0.807, 21.758], [4.391, 6.057, 21.755], [6.199, 7.516, 19.3], [3.773, 1.848, 13.751], [2.195, 8.242, 15.605], [7.89, 4.997, 16.714], [6.214, 2.27, 11.018], [2.276, 9.444, 18.235], [1.376, 5.041, 15.737], [3.0, 3.096, 15.733], [5.828, 0.548, 14.812], [0.359, 5.319, 13.695], [2.657, 1.565, 17.678], [8.522, 8.314, 14.216], [6.519, 5.636, 11.92], [5.186, 4.456, 16.005], [0.769, 0.063, 15.853], [9.286, 3.776, 14.482], [9.778, 6.628, 17.552], [8.774, 2.277, 12.303]]}, "notes_on_the_results": {"known_limit": "Where our DFT code holds a lanthanide's 4f shell in the core, it uses pslibrary's PAW files with an added f projector. That projector was set by agreement with VASP, so a repeat in VASP isn't wholly independent. "}, "run_times": ["melt and quench of 2 cells with the learned potential PET-MAD, 64 runs (161 atoms): 2,069 to 5,123 s each on 4 vCPUs (AMD EPYC, Intel Xeon).", "r²SCAN relaxation in our DFT code, 127 runs (161 atoms): 134 to 1,292 s each on 16 vCPUs (AMD EPYC, Intel Xeon).", "HSE06 single point in our DFT code, 4 runs (161 atoms): 418 to 782 s each on 16 vCPUs (AMD EPYC, Intel Xeon)."]}